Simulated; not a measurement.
{"material": "amorphous SiO₂/largely crystalline HfO₂ with an oxide layer of Zr, at 10.9×10¹⁴ cations/cm²", "family": "thinner and thicker dipole layers between amorphous silica and largely crystalline hafnia", "design": {"dopant": "Zr", "codopant": null, "share": 50, "cations": 12}, "added_cations_1e14_per_cm2": {"Zr": 10.88}, "method": "Learned potentials made this structure. NEP89 quenched the two films, and PET-MAD relaxed them, and then, with every mass set to 25 u, melted the middle of the stack at 5000 K, held it at 3200 K for 4.5 ps, cooled it to 1400 K in 9 ps and then to 100 K, and relaxed it. r²SCAN at 500 eV (PAW, Γ point, dipole correction) then relaxed it for up to 12 steps, towards 0.12 eV/Å. Atoms tagged 0 stayed where the potentials put them, and those tagged 2 moved as one body. The undoped stacks' and crystalline oxides' values were calculated beforehand in the DFT code, with the same PAW files. A threshold shift is the vacuum step of a blank, which is the same stack with a layer of HfO₂, less this stack's. The blank's layer has as many cations as this one. What HSE06 adds to the blank is taken from a blank with eight. No cell was tested for whether bonds still join the silica to the hafnia.", "check_against_measurements": "At this dose the method failed its check. With La, Al and Y, mean shifts from the blank were 0.37 V off, where predicting no shift gives 0.29, though the three came out in the measured order. From the stack with no layer, which wasn't the check's zero, they were 0.20 V off. The measured values were interpolated or scaled from other doses, and the other elements and quantities are unchecked at this one. No measured shift was compared for Zr.", "limits": "There is no silicon channel, gate metal or fixed charge, and the layer was put at the interface by hand. The potentials have no explicit long-range electrostatics. PET-MAD's energies favour large dipoles more than r²SCAN's do, so it probably exaggerates differences between layers. The slab's free faces can set its gap. The melt's height is fixed by an assumed volume for each oxide, which the added thickness mostly repeats.", "note": "This is one small glass. Its step scatters from glass to glass by 0.6 to 1.2 V, depending on the layer, so only the mean of many is a prediction. A state's shares are as the DFT code divides it among the atoms, and another division would give other shares.", "zero_of_the_shifts": "The blank only adds HfO₂ to HfO₂, which should shift nothing, yet its vacuum step lies 0.41 ± 0.05 V from that of the stack with no layer, for an unknown cause. So the zero of these shifts is unsure by about that much, and those from the blank were mostly more negative than the measured ones. This layer's mean shift is negative from the blank and positive from the stack with no layer, so the calculation doesn't show which way it moves a threshold.", "threshold_shift_of_all_cells_V": {"mean": -0.118, "standard_error": 0.066, "cells": 128, "mean_from_the_stack_with_no_layer": 0.292}, "r2SCAN": {"vacuum_step_hafnia_less_silica_eV": -1.974, "slab_gap_eV": 4.254, "highest_filled_state_shares": {"Si": 0.0, "O": 0.96, "Hf": 0.04, "Zr": 0.0}, "lowest_empty_state_shares": {"Si": 0.01, "O": 0.34, "Hf": 0.02, "Zr": 0.62}, "threshold_shift_V": 0.039, "largest_force_left_eV_per_angstrom": 0.09, "dopants": {"Zr": {"effective_coordination_number": 5.12, "oxygen_bond_angstrom": 2.07, "share_of_its_oxygens_on_Si": 0.61, "share_of_its_oxygens_on_Hf": 0.34}}, "Si_O_Si_bridges": 35, "oxygens_on_one_Si": 27, "O_O_bonds": 0}, "structure_from_the_learned_potentials": {"cell_angstrom": [10.5, 10.5, 31.0], "elements": "Si O Si Si Si O O Si O O Si O O O O O Si O Si O O O O Si O Si Si O O O O Si O O O Si Si Si O O O Si Si Si Si O Si O O O O O O Si O O Si O O O O O O O O O Si O O Si O O Hf Hf O O O O Hf O Hf O O O O O O O Hf O O O O Hf Hf O O O Hf Hf O O Hf Hf O O O Hf O O O O O O O Hf Hf O Hf O O O O O O O O Hf O Hf O Hf Hf O O Hf O Hf O Hf O Hf Hf O O O Zr O Zr Zr Zr O O O Zr O O Zr O O O O O Zr O O Zr O O O Zr O O Zr Zr O O O O Zr", "tags": "000101000001100001110101011000110100001110110110101011000011010011101011212221211122111211212222122122212211221122212211112211121211211221221111111111111111111111111111111111111111", "positions_angstrom": [[4.517, 4.554, 6.415], [3.075, 4.313, 7.108], [4.161, 9.939, 6.432], [7.144, 5.87, 13.627], [8.043, 7.101, 6.498], [4.312, 0.718, 10.445], [4.951, 3.144, 5.759], [3.866, 0.668, 8.913], [1.1, 3.578, 8.775], [8.564, 9.489, 8.864], [5.426, 1.963, 6.776], [0.271, 7.304, 14.194], [1.888, 1.444, 15.326], [9.339, 2.092, 8.503], [1.422, 2.11, 6.668], [8.844, 5.83, 5.901], [1.598, 0.598, 7.249], [8.763, 0.514, 11.316], [2.347, 0.38, 14.129], [9.932, 8.708, 11.082], [9.036, 8.365, 6.56], [2.54, 8.097, 11.85], [6.899, 2.22, 7.341], [7.242, 4.006, 16.966], [2.257, 0.732, 8.727], [5.442, 5.227, 11.268], [8.652, 9.581, 10.528], [7.51, 6.721, 7.995], [4.508, 1.939, 8.13], [8.569, 0.456, 6.607], [1.121, 3.358, 12.361], [3.877, 7.584, 12.621], [5.689, 4.797, 7.522], [2.917, 1.493, 13.062], [2.621, 10.382, 6.213], [6.006, 6.187, 8.294], [9.541, 4.578, 6.617], [8.461, 1.982, 7.122], [7.256, 8.982, 11.147], [5.839, 5.938, 9.87], [3.402, 7.236, 14.139], [9.264, 9.726, 7.396], [10.115, 3.946, 12.187], [8.986, 1.769, 16.61], [1.624, 3.633, 7.222], [3.828, 0.152, 18.128], [3.196, 6.493, 17.978], [5.227, 0.574, 5.961], [6.741, 5.074, 12.256], [0.638, 4.596, 6.358], [10.115, 5.486, 12.724], [5.017, 7.252, 7.573], [5.118, 8.628, 12.589], [6.735, 8.747, 12.674], [9.304, 4.631, 8.25], [4.519, 5.859, 5.424], [5.155, 7.275, 5.947], [0.322, 10.137, 7.441], [5.883, 5.816, 14.635], [3.549, 9.936, 14.559], [6.736, 7.377, 5.563], [6.245, 1.785, 12.723], [4.384, 8.617, 5.526], [4.37, 9.854, 8.072], [1.901, 9.709, 16.713], [9.68, 3.765, 10.645], [10.03, 5.761, 14.483], [8.979, 3.137, 6.1], [7.503, 5.615, 17.354], [10.008, 3.449, 9.135], [9.123, 2.972, 13.024], [8.406, 5.393, 14.496], [3.692, 2.86, 24.056], [2.091, 6.575, 21.403], [8.935, 1.449, 23.57], [3.694, 1.487, 25.53], [1.945, 3.977, 23.753], [6.048, 7.282, 19.742], [0.193, 2.863, 24.051], [7.061, 2.489, 21.909], [5.402, 0.988, 21.483], [8.676, 3.378, 16.545], [5.441, 1.449, 23.57], [3.69, 6.747, 25.501], [3.96, 7.98, 18.232], [0.132, 7.811, 21.856], [8.921, 2.482, 20.045], [1.947, 9.234, 23.742], [5.448, 6.346, 21.462], [6.868, 3.295, 18.389], [7.193, 4.308, 25.574], [7.209, 5.25, 21.814], [3.689, 4.305, 25.576], [0.196, 8.117, 24.022], [5.441, 5.455, 25.14], [8.941, 3.974, 23.759], [0.562, 4.54, 14.896], [3.698, 9.543, 25.56], [8.946, 0.193, 25.148], [0.11, 8.978, 20.108], [5.44, 3.975, 23.764], [0.195, 4.308, 25.568], [7.195, 8.114, 24.026], [9.553, 6.172, 18.114], [0.192, 6.747, 25.494], [5.438, 6.702, 23.548], [1.819, 2.71, 19.874], [8.932, 6.364, 21.498], [5.45, 9.232, 23.745], [1.945, 6.707, 23.544], [5.456, 9.907, 20.07], [0.373, 5.33, 21.296], [7.19, 1.489, 25.531], [0.197, 9.545, 25.56], [0.195, 1.488, 25.521], [8.961, 1.062, 21.47], [3.697, 8.115, 24.023], [7.19, 6.748, 25.502], [7.17, 3.74, 20.348], [3.648, 2.578, 21.876], [1.972, 8.082, 20.078], [2.777, 5.689, 19.326], [8.937, 6.704, 23.544], [7.199, 9.544, 25.565], [5.435, 4.79, 20.049], [3.486, 0.086, 21.48], [0.243, 0.0, 21.642], [1.944, 5.455, 25.132], [5.512, 0.425, 16.266], [7.19, 2.861, 24.057], [0.185, 2.576, 21.93], [7.277, 9.008, 20.16], [8.942, 5.455, 25.134], [8.957, 7.547, 19.871], [7.258, 7.812, 21.892], [5.448, 0.193, 25.149], [1.948, 1.451, 23.568], [0.011, 3.759, 20.064], [8.945, 9.232, 23.742], [1.948, 0.193, 25.146], [8.965, 10.162, 19.896], [1.811, 1.286, 21.434], [3.481, 9.422, 19.8], [3.589, 5.21, 21.681], [5.202, 2.184, 19.838], [1.089, 10.003, 13.568], [4.05, 5.727, 15.236], [0.33, 4.765, 18.395], [4.534, 2.007, 11.899], [4.08, 9.471, 16.398], [1.794, 3.216, 14.189], [4.353, 6.189, 11.97], [7.797, 0.945, 17.389], [9.941, 6.358, 16.179], [0.504, 8.226, 16.19], [4.53, 5.725, 17.319], [3.411, 2.617, 17.646], [3.697, 3.762, 20.187], [1.633, 0.066, 19.497], [8.688, 1.11, 15.116], [10.458, 1.591, 17.289], [0.157, 7.922, 18.17], [4.753, 3.778, 11.1], [0.719, 8.348, 12.512], [7.23, 9.869, 13.771], [5.954, 3.42, 16.189], [6.123, 7.14, 17.738], [3.501, 4.101, 14.34], [7.438, 7.398, 13.207], [3.856, 7.781, 21.768], [1.892, 1.135, 17.626], [7.282, 8.774, 17.988], [2.342, 6.713, 16.623], [5.312, 1.974, 17.601], [8.115, 1.286, 13.065], [7.216, 0.007, 21.676], [5.688, 8.258, 16.07], [9.282, 9.113, 15.971], [8.737, 5.014, 19.846], [7.459, 9.865, 16.077]]}, "structure_after_r2SCAN": {"cell_angstrom": [10.5, 10.5, 31.0], "elements": "Si O Si Si Si O O Si O O Si O O O O O Si O Si O O O O Si O Si Si O O O O Si O O O Si Si Si O O O Si Si Si Si O Si O O O O O O Si O O Si O O O O O O O O O Si O O Si O O Hf Hf O O O O Hf O Hf O O O O O O O Hf O O O O Hf Hf O O O Hf Hf O O Hf Hf O O O Hf O O O O O O O Hf Hf O Hf O O O O O O O O Hf O Hf O Hf Hf O O Hf O Hf O Hf O Hf Hf O O O Zr O Zr Zr Zr O O O Zr O O Zr O O O O O Zr O O Zr O O O Zr O O Zr Zr O O O O Zr", "tags": "000101000001100001110101011000110100001110110110101011000011010011101011212221211122111211212222122122212211221122212211112211121211211221221111111111111111111111111111111111111111", "positions_angstrom": [[4.517, 4.554, 6.415], [3.075, 4.313, 7.108], [4.161, 9.939, 6.432], [7.186, 5.622, 13.527], [8.043, 7.101, 6.498], [4.332, 0.714, 10.446], [4.951, 3.144, 5.759], [3.866, 0.668, 8.913], [1.1, 3.578, 8.775], [8.564, 9.489, 8.864], [5.426, 1.963, 6.776], [0.377, 7.063, 14.036], [1.928, 1.196, 15.174], [9.339, 2.092, 8.503], [1.422, 2.11, 6.668], [8.844, 5.83, 5.901], [1.598, 0.598, 7.249], [8.785, 0.36, 11.305], [2.349, 0.163, 13.939], [10.043, 8.594, 10.937], [9.036, 8.365, 6.56], [2.652, 7.9, 11.783], [6.899, 2.22, 7.341], [7.364, 3.601, 16.658], [2.257, 0.732, 8.727], [5.443, 5.106, 11.211], [8.724, 9.455, 10.487], [7.51, 6.721, 7.995], [4.508, 1.939, 8.13], [8.569, 0.456, 6.607], [1.254, 3.364, 12.077], [3.974, 7.462, 12.604], [5.689, 4.797, 7.522], [2.755, 1.278, 12.816], [2.621, 10.382, 6.213], [6.006, 6.187, 8.294], [9.541, 4.578, 6.617], [8.461, 1.982, 7.122], [7.394, 8.717, 11.072], [5.758, 5.962, 9.875], [3.574, 7.231, 14.182], [9.264, 9.726, 7.396], [10.195, 3.802, 12.078], [9.109, 1.38, 16.49], [1.624, 3.633, 7.222], [3.955, -0.265, 17.768], [3.286, 5.983, 17.642], [5.227, 0.574, 5.961], [6.789, 4.912, 12.115], [0.638, 4.596, 6.358], [10.107, 5.356, 12.56], [5.017, 7.252, 7.573], [5.238, 8.439, 12.44], [6.848, 8.523, 12.577], [9.304, 4.631, 8.25], [4.519, 5.859, 5.424], [5.155, 7.275, 5.947], [0.322, 10.137, 7.441], [5.939, 5.498, 14.551], [3.678, 9.853, 14.235], [6.736, 7.377, 5.563], [6.292, 1.687, 12.679], [4.384, 8.617, 5.526], [4.37, 9.854, 8.072], [2.047, 9.328, 16.4], [9.558, 3.657, 10.623], [10.072, 5.54, 14.301], [8.979, 3.137, 6.1], [7.591, 5.198, 17.05], [10.008, 3.449, 9.135], [9.432, 2.714, 13.018], [8.46, 5.062, 14.318], [3.788, 2.196, 23.731], [2.199, 5.976, 21.072], [9.031, 0.785, 23.246], [3.79, 0.824, 25.206], [2.041, 3.314, 23.429], [6.107, 6.718, 19.387], [0.289, 2.199, 23.727], [7.179, 1.856, 21.611], [5.509, 0.382, 21.154], [8.855, 3.003, 16.401], [5.536, 0.785, 23.245], [3.786, 6.083, 25.177], [4.037, 7.491, 17.833], [0.216, 7.188, 21.543], [8.985, 1.908, 19.726], [2.043, 8.57, 23.417], [5.523, 5.754, 21.127], [6.933, 2.914, 18.068], [7.288, 3.644, 25.25], [7.294, 4.628, 21.501], [3.785, 3.641, 25.252], [0.291, 7.454, 23.698], [5.536, 4.792, 24.815], [9.037, 3.311, 23.435], [0.684, 4.37, 14.647], [3.794, 8.88, 25.236], [9.041, -0.471, 24.823], [0.22, 8.402, 19.844], [5.536, 3.312, 23.44], [0.29, 3.644, 25.244], [7.291, 7.45, 23.702], [9.643, 5.681, 17.854], [0.287, 6.084, 25.169], [5.534, 6.039, 23.223], [1.878, 2.103, 19.489], [9.02, 5.745, 21.177], [5.545, 8.568, 23.42], [2.04, 6.043, 23.219], [5.555, 9.347, 19.708], [0.462, 4.725, 20.951], [7.285, 0.826, 25.207], [0.292, 8.881, 25.236], [0.29, 0.825, 25.197], [9.048, 0.476, 21.145], [3.792, 7.451, 23.699], [7.285, 6.084, 25.178], [7.243, 3.148, 20.058], [3.739, 1.958, 21.505], [2.114, 7.573, 19.824], [2.91, 5.195, 19.001], [9.032, 6.04, 23.22], [7.295, 8.88, 25.241], [5.513, 4.22, 19.748], [3.586, -0.517, 21.119], [0.355, -0.59, 21.342], [2.04, 4.792, 24.808], [5.656, 0.029, 15.947], [7.286, 2.197, 23.733], [0.278, 1.979, 21.582], [7.364, 8.419, 19.862], [9.038, 4.791, 24.81], [9.056, 6.968, 19.572], [7.34, 7.179, 21.563], [5.543, -0.471, 24.824], [2.044, 0.787, 23.244], [0.083, 3.181, 19.696], [9.04, 8.569, 23.418], [2.044, -0.47, 24.822], [9.064, 9.574, 19.615], [1.911, 0.697, 21.104], [3.574, 8.918, 19.388], [3.637, 4.585, 21.327], [5.442, 1.634, 19.542], [1.11, 9.727, 13.452], [4.028, 5.383, 14.909], [0.446, 4.292, 18.091], [4.533, 1.97, 11.932], [4.185, 9.086, 15.972], [1.758, 2.94, 13.929], [4.387, 5.956, 12.134], [7.865, 0.567, 17.217], [9.953, 6.065, 15.945], [0.608, 7.9, 16.006], [4.607, 5.239, 16.936], [3.627, 2.274, 17.569], [3.814, 3.164, 19.795], [1.744, -0.47, 19.165], [8.835, 0.788, 14.981], [10.559, 1.174, 17.202], [0.304, 7.421, 17.941], [4.766, 3.667, 10.974], [0.79, 8.107, 12.351], [7.346, 9.67, 13.624], [6.175, 2.905, 15.818], [6.2, 6.702, 17.37], [3.562, 3.707, 13.986], [7.48, 7.18, 13.21], [3.958, 7.136, 21.508], [2.042, 0.788, 17.438], [7.434, 8.257, 17.715], [2.387, 6.17, 16.315], [5.514, 1.523, 17.31], [8.163, 1.15, 13.028], [7.305, -0.612, 21.37], [5.872, 7.956, 15.775], [9.438, 8.845, 15.808], [8.817, 4.43, 19.517], [7.568, 9.478, 15.877]]}, "run_times": ["melt and quench of 2 cells with the learned potential PET-MAD, 64 runs (180 atoms): 3,702 to 5,894 s each on 4 vCPUs (AMD EPYC, Intel Xeon).", "r²SCAN relaxation, 128 runs (180 atoms): 91 to 1,520 s each on 16 vCPUs (AMD EPYC, Intel Xeon).", "HSE06 single point, 4 runs (180 atoms): 464 to 622 s each on 16 vCPUs (AMD EPYC)."]}